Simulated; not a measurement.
{"formula": "CaLa2Cu2O6", "space_group": "I4/mmm", "property": "band gap", "method": {"name": "HSE06, without phonons or spin–orbit coupling", "program": "dft", "known_error": "In our tests on nine magnetic oxides of copper, HSE06's gap was always wider than the measured one, by 1.4 eV on average."}, "notes": ["Whether the gap is direct is judged in the zone of the magnetic cell, which is twice as large as the crystal's primitive cell and folds its bands.", "Excitations within a partly filled d shell can absorb light far below this gap.", "The remaining notes are on the crystal's structure and ground state.", "r²SCAN can choose the wrong magnetic order, or give one to a crystal that really has none."], "values": {"band_gap_eV": 2.92, "gap_type": "indirect", "least_direct_gap_eV": 3.46, "sizes_of_the_largest_moments_within_atomic_spheres_μB": {"Cu": 0.67}}, "structure": {"cell": {"a": 3.804, "c": 19.385}, "sites": [["Ca", "2a", 0, 0, 0], ["La", "4e", 0, 0, 0.1749], ["Cu", "4e", 0, 0, 0.42], ["O", "4e", 0, 0, 0.295], ["O", "8g", 0, 0.5, 0.0818]], "relaxed_in": "r²SCAN", "starting_structure": "a calculated one from the Open Quantum Materials Database"}, "ground_state": {"method": "r²SCAN", "program": "dft", "energy_above_hull_meV_per_atom": 9, "band_gap_eV": 0.63, "magnetic_order": "antiferromagnetic"}, "run_times": {"this_property": ["HSE06 single point with band energies (22 atoms, 32 k-points, bands at 5 k-points, spin-polarised): 78 min on 16 vCPUs (AMD EPYC)."]}}